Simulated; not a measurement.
{"formula": "La2CoInSn", "space_group": "P4/mmm", "property": "plasma frequency and Fermi velocity", "method": {"name": "r²SCAN", "program": "The DFT code and BoltzTraP2 26.3.1", "known_error": "In our tests on 28 metals, its plasma frequencies missed the measured ones by 13% in the median and were mostly too high, most of all in the magnets Fe and FeSn, at 1.7 and 2.6 times the measured."}, "notes": ["BoltzTraP2 interpolated the bands from 364 irreducible k-points. The sums over the Fermi surface are at 300 K, without spin–orbit coupling. The plasma frequency is Drude's, unscreened. All electrons are taken to have one mean free path λ, which isn't calculated. Correlations that make electrons heavier are left out.", "The remaining notes are on the crystal's structure and ground state.", "r²SCAN puts the magnetic metals Cr, Fe and Co too low in energy beside many of their compounds, so one that has been made can seem unstable, most of all where that element is among its competing phases."], "structure": {"cell": {"a": 5.213, "c": 4.967}, "sites": [["La", "2e", 0, 0.5, 0.5], ["Co", "1b", 0, 0, 0.5], ["In", "1a", 0, 0, 0], ["Sn", "1c", 0.5, 0.5, 0]], "relaxed_in": "r²SCAN", "starting_structure": "a calculated one from the Alexandria database"}, "values": {"plasma_frequency_eV": 3.39, "rms_fermi_velocity_1e5_m_per_s": 4.37, "resistivity_times_mean_free_path_1e-16_ohm_m2": 20.2, "lowest_plasma_frequency_eV": 2.53, "highest_plasma_frequency_eV": 3.75, "resistivity_times_mean_free_path_along_best_axis_1e-16_ohm_m2": 17.2, "resistivity_times_mean_free_path_along_worst_axis_1e-16_ohm_m2": 31.0}, "ground_state": {"method": "r²SCAN", "program": "dft", "energy_above_hull_meV_per_atom": 160, "magnetic_order": "none"}, "notes_on_the_results": {"notes": ["The plasma frequency is 3.75 eV in the ab plane and 2.53 along c, with a root mean square of 3.39. On their own k-mesh, these sums have 0.62 states per eV and atom at the Fermi level.", "The resistivity times λ is 17.2 × 10⁻¹⁶ Ω m² in the ab plane and 31.0 along c, with a harmonic mean of 20.2."]}, "run_times": {"this_property": ["r²SCAN single point with band energies, 4 runs (5 atoms, 320 k-points): from 12 s (bands at 70 k-points) to 24 s (bands at 320 k-points) on 4 vCPUs (AMD EPYC), summing to 66 s.", "r²SCAN single point with band energies (5 atoms, 320 k-points, bands at 364 k-points): 7 s on 16 vCPUs (AMD EPYC).", "BoltzTraP2, band interpolation and Boltzmann transport, 3 runs (5 atoms, 4 bands): from 3 s (70 irreducible k-points) to 5 s (364 irreducible k-points) on 4 vCPUs (AMD EPYC), summing to 11 s.", "Together these used 7.0 vCPU-minutes."]}}